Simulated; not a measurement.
{"material": "Mo3S4", "space_group": "R-3 (148)", "method": "Plane-wave PAW DFT in our DFT code, on a perfect, fully ordered crystal, which may really be disordered, or stable only at another pressure or temperature. The main method, r²SCAN, relaxed it at 0 K within its space group, and searched its primitive cell for a lower electronic or magnetic state. Its Fermi surface is in r²SCAN, PBEsol, LAK (the meta-GGA of Lebeda, Aschebrock and Kümmel), HSE06 and r²SCAN with spin–orbit coupling, all from that structure and any moments, with no further search. Spin–orbit coupling is left out unless it's named. The interpolated bands were cut into sheets at a row of energies, for a thermal mean at 295 K, and Chambers's formula was summed over the electrons' semiclassical orbits on them, without magnetic breakdown. Except in any section on phonons, the scattering isn't calculated. Every state is assumed to have either the same mean free path λ or the same relaxation time, whose size then cancels from the weak-field Hall coefficient. The Hall tensors for assumed scattering in r²SCAN, PBEsol, LAK, HSE06 and r²SCAN with spin–orbit coupling, at 295 K, and any bands' parts of them, come instead from further runs, in which our own code summed the weak-field limit of Chambers's formula over the sheets' triangles, with no orbits. Those sheets were cut at the usual accuracy.", "definitions": "The Hall tensor R is that of E = (R B) × J, and is negative for electrons. Its mean is a third of its trace. The Hall density is 1/|eR|, from that mean, and counts the carriers only for a single round pocket. ρλ is the resistivity times an equal path, and its mean is that of the mean conductivity. The Hall mobility is the size of the mean R over the mean resistivity, so in an anisotropic metal it mixes directions. It's left out where the anisotropy is extreme, or puts it above the mobility for every choice of axes. The ballistic conductance is per area of the named plane. x lies along a, y in the plane of a and b, and z at right angles to both.", "tests": "Our tests, as shares of a Hall tensor's largest component (or of 0.5e-10 m³/C, if that is more), for assumed scattering: in the main method, finer meshes and sheets moved about 4,000 metals' tensors at 0 K by a median 0.3%, about one in 100 by over 10%, and the worst by 56%. Our own sum over the triangles stands in for the orbits where the usual sheets failed, where ρλ differs over tenfold between directions, or where the tensors at 0 and 295 K lie very far apart. In PBEsol, VASP with BoltzTraP2 repeated 131 cells of up to 8 atoms within a median 2.5% for equal paths and 5% for equal times, though a tenth were over about 20% off, and the worst 73%. The finer settings moved the mean transverse magnetoresistance at 100 T nm by a median 0.3% of itself and up to 20%, where it's over 0.001%. HSE06's k-mesh is twice as coarse as the others', and neither it nor the phonons' meshes were tested.", "lab_check": "Our Hall coefficients missed their lab check, which was fixed beforehand for equal paths. In 15 nonmagnetic compounds at room temperature, two of them silicides and none an aluminide, the main method's differed from the measured ones by a median 59%, with one sign wrong, and 5 of 14 elements' signs were wrong too. For equal times the compounds' differed by 57%, with no sign wrong. With the phonons' own scattering they differed by 39%, with no sign wrong, in the 14 that gave a value. Most of the measurements are of films or were read off figures, and three doubtful ones were left out. Other studies of three of our worst misses, which we looked for only afterwards, differ from those used by up to tenfold and lie nearer to ours, so these figures may overstate our errors up to twofold.", "series": ["Crystals in R-3 with 6 Mo and 2+6 X in the primitive cell: Hall coefficients"], "doubts": ["Some of these results are doubtful; see the notes after them."], "with_the_phonons'_scattering": "Its phonons weren't calculated, so its stability is unchecked too.", "Hall_coefficient_at_295_K_for_assumed_scattering_1e-10_m3_C": {"r²SCAN": {"equal_mean_free_paths": {"field along a": -2.82, "field along c": 2.16, "mean": -1.16}, "equal_relaxation_times": {"field along a": -2.86, "field along c": 12.2, "mean": 2.15}}, "PBEsol": {"equal_mean_free_paths": {"field along a": -2.4, "field along c": 1.69, "mean": -1.03}, "equal_relaxation_times": {"field along a": -3.25, "field along c": 8.93, "mean": 0.815}}, "LAK": {"equal_mean_free_paths": {"field along a": -4.0, "field along c": 2.69, "mean": -1.77}, "equal_relaxation_times": {"field along a": -2.38, "field along c": 16.0, "mean": 3.75}}, "HSE06": {"equal_mean_free_paths": {"field along a": -7.47, "field along c": -8.04, "mean": -7.66}, "equal_relaxation_times": {"field along a": 7.65, "field along c": 23.8, "mean": 13.0}}, "r²SCAN with spin–orbit coupling": {"equal_mean_free_paths": {"field along a": -2.95, "field along c": 2.28, "mean": -1.21}, "equal_relaxation_times": {"field along a": -2.48, "field along c": 12.7, "mean": 2.58}}}, "its_mean_for_equal_paths": {"sign": "All 5 methods with a value have it negative, though they share that assumption.", "range_across_methods_1e-10_m3_C": 6.63, "as_percent_of_their_mean_size": 260.0, "equal_times_give_the_opposite_sign_in": ["r²SCAN", "PBEsol", "LAK", "HSE06", "r²SCAN with spin–orbit coupling"]}, "by_band_in_r²SCAN_for_equal_paths": {"about": "The bands near the Fermi level, upwards in energy, but for those with next to no part. Two that a screw axis sticks together on a face of the zone count as one.", "bands": [{"percent_of_the_conductivity": 0.4, "part_of_the_mean_Hall_coefficient_1e-10_m3_C": 0.22}, {"percent_of_the_conductivity": 1.9, "part_of_the_mean_Hall_coefficient_1e-10_m3_C": 0.881}, {"percent_of_the_conductivity": 46.4, "part_of_the_mean_Hall_coefficient_1e-10_m3_C": 7.01}, {"percent_of_the_conductivity": 44.9, "part_of_the_mean_Hall_coefficient_1e-10_m3_C": -6.94}, {"percent_of_the_conductivity": 6.4, "part_of_the_mean_Hall_coefficient_1e-10_m3_C": -2.33}]}, "magnetoresistance": {"about": "The rise of the resistivity in a field, in % and to no finer than 0.001, for equal paths. It depends only on the field times the path. A mean is over fields and currents along x, y and z. These values have no lab check.", "transverse_mean": {"r²SCAN": {"100 T nm": 2.0, "1000 T nm": 55.0}, "PBEsol": {"100 T nm": 1.9, "1000 T nm": 53.0}, "LAK": {"100 T nm": 2.1, "1000 T nm": 57.0}, "HSE06": {"100 T nm": 2.6, "1000 T nm": 70.0}, "r²SCAN with spin–orbit coupling": {"100 T nm": 1.8, "1000 T nm": 54.0}}, "longitudinal_mean": {"r²SCAN": {"100 T nm": 1.0, "1000 T nm": 24.0}, "PBEsol": {"100 T nm": 0.98, "1000 T nm": 23.0}, "LAK": {"100 T nm": 1.0, "1000 T nm": 25.0}, "HSE06": {"100 T nm": 1.3, "1000 T nm": 29.0}, "r²SCAN with spin–orbit coupling": {"100 T nm": 0.86, "1000 T nm": 23.0}}, "in_r²SCAN_at_100_T_nm": {"field along x": {"current along x": 1.1, "current along y": 2.1, "current along z": 2.0}, "field along y": {"current along x": 2.1, "current along y": 1.1, "current along z": 2.0}, "field along z": {"current along x": 1.9, "current along y": 1.9, "current along z": 0.85}}}, "Fermi_surface": {"r²SCAN": {"rho_lambda_1e-16_ohm_m2": {"along a": 37.1, "along c": 32.1, "mean": 35.3}, "mean_speed_1e5_m_s": 2.02, "ballistic_conductance_1e15_S_m2": {"(0001)": 0.223, "(10-10)": 0.204, "(11-20)": 0.205, "(10-11)": 0.211}}, "PBEsol": {"rho_lambda_1e-16_ohm_m2": {"along a": 34.8, "along c": 31.5, "mean": 33.6}, "mean_speed_1e5_m_s": 2.0, "ballistic_conductance_1e15_S_m2": {"(0001)": 0.23, "(10-10)": 0.217, "(11-20)": 0.217, "(10-11)": 0.22}}, "LAK": {"rho_lambda_1e-16_ohm_m2": {"along a": 40.1, "along c": 33.5, "mean": 37.6}, "mean_speed_1e5_m_s": 2.01, "ballistic_conductance_1e15_S_m2": {"(0001)": 0.211, "(10-10)": 0.189, "(11-20)": 0.191, "(10-11)": 0.198}}, "HSE06": {"rho_lambda_1e-16_ohm_m2": {"along a": 50.5, "along c": 44.4, "mean": 48.3}, "mean_speed_1e5_m_s": 2.57, "ballistic_conductance_1e15_S_m2": {"(0001)": 0.16, "(10-10)": 0.15, "(11-20)": 0.151, "(10-11)": 0.155}}, "r²SCAN with spin–orbit coupling": {"rho_lambda_1e-16_ohm_m2": {"along a": 38.1, "along c": 33.2, "mean": 36.3}, "mean_speed_1e5_m_s": 1.96, "ballistic_conductance_1e15_S_m2": {"(0001)": 0.216, "(10-10)": 0.199, "(11-20)": 0.199, "(10-11)": 0.205}}}, "at_0_K": {"Hall_coefficient_1e-10_m3_C": {"r²SCAN": {"equal_mean_free_paths": {"field along a": -6.73, "field along c": -6.4, "mean": -6.62}, "equal_relaxation_times": {"field along a": -4.92, "field along c": 13.8, "mean": 1.33}}, "HSE06": {"equal_mean_free_paths": {"field along a": -17.4, "field along c": -17.2, "mean": -17.3}, "equal_relaxation_times": {"field along a": 5.45, "field along c": 23.4, "mean": 11.4}}}, "largest_change_of_a_component_with_finer_meshes_and_sheets_in_r²SCAN": {"equal_mean_free_paths": {"1e-10_m3_C": 0.012, "percent_of_the_largest_component": 0.2}, "equal_relaxation_times": {"1e-10_m3_C": 0.005, "percent_of_the_largest_component": 0.0}}}, "copper_calculated_likewise": {"Hall_coefficient_at_295_K_1e-10_m3_C": {"with_the_phonons'_scattering": {"r²SCAN": -0.399, "PBEsol": -0.389, "RPBE": -0.477}, "equal_mean_free_paths": {"r²SCAN": -0.357, "PBEsol": -0.358, "LAK": -0.35, "HSE06": -0.375}, "equal_relaxation_times": {"r²SCAN": -0.452, "PBEsol": -0.453, "LAK": -0.444, "HSE06": -0.472}}, "transverse_magnetoresistance_at_100_T_nm_percent": {"r²SCAN": 0.027, "PBEsol": 0.027, "LAK": 0.027, "HSE06": 0.028}}, "structure_in_r²SCAN": {"conventional_cell": {"lengths_A": [9.2555, 9.2555, 10.9428], "angles_deg": [90.0, 90.0, 120.0]}, "primitive_vectors_A": [[4.6278, 2.6718, 3.6476], [-4.6278, 2.6718, 3.6476], [0.0, -5.3437, 3.6476]], "fractional_sites": [["Mo", 0.4035, 0.5503, 0.2161], ["Mo", 0.2161, 0.4035, 0.5503], ["Mo", 0.5503, 0.2161, 0.4035], ["Mo", 0.5965, 0.4497, 0.7839], ["Mo", 0.7839, 0.5965, 0.4497], ["Mo", 0.4497, 0.7839, 0.5965], ["S", 0.2205, 0.2205, 0.2205], ["S", 0.7795, 0.7795, 0.7795], ["S", 0.2669, 0.6075, 0.8692], ["S", 0.8692, 0.2669, 0.6075], ["S", 0.6075, 0.8692, 0.2669], ["S", 0.7331, 0.3925, 0.1308], ["S", 0.1308, 0.7331, 0.3925], ["S", 0.3925, 0.1308, 0.7331]]}, "notes_on_the_results": {"doubts": ["In HSE06 the program warned of a possible lower state, with a gap or unpaired spins, though true metals can get that warning too. None was searched for.", "The mean Hall coefficient's sign depends on the scattering: r²SCAN's for equal paths is the opposite of that for equal times, and so may be wrong.", "In r²SCAN its bands' parts of the mean Hall coefficient for equal paths nearly cancel, so unequal scattering could change even its sign."]}, "run_times": ["r²SCAN relaxation of the crystal, with a search for lower electronic states, in our DFT code (14 atoms): 558 s on 32 vCPUs (Intel Xeon).", "r²SCAN Fermi sheets at 295 K, with their orbits in a magnetic field, in our DFT code (14 atoms): 221 s on 16 vCPUs (Intel Xeon).", "r²SCAN Fermi sheets at 0 K, with their orbits in a magnetic field, in our DFT code, 2 runs (14 atoms): 70 to 73 s each on 16 vCPUs (Intel Xeon).", "PBEsol Fermi sheets at 295 K, with their orbits in a magnetic field, in our DFT code (14 atoms): 214 s on 16 vCPUs (Intel Xeon).", "LAK Fermi sheets at 295 K, with their orbits in a magnetic field, in our DFT code (14 atoms): 224 s on 16 vCPUs (Intel Xeon).", "HSE06 Fermi sheets at 295 K, with their orbits in a magnetic field, in our DFT code (14 atoms): 305 s on 16 vCPUs (Intel Xeon).", "HSE06 Fermi sheets at 0 K, with their orbits in a magnetic field, in our DFT code (14 atoms): 57 s on 16 vCPUs (AMD EPYC).", "r²SCAN with spin–orbit coupling Fermi sheets at 295 K, with their orbits in a magnetic field, in our DFT code (14 atoms): 458 s on 16 vCPUs (Intel Xeon).", "r²SCAN Fermi sheets at 295 K, for the sum over their triangles, in our DFT code (14 atoms): 121 s on 16 vCPUs (AMD EPYC).", "PBEsol Fermi sheets at 295 K, for the sum over their triangles, in our DFT code (14 atoms): 115 s on 16 vCPUs (Intel Xeon).", "LAK Fermi sheets at 295 K, for the sum over their triangles, in our DFT code (14 atoms): 108 s on 16 vCPUs (AMD EPYC).", "HSE06 Fermi sheets at 295 K, for the sum over their triangles, in our DFT code (14 atoms): 208 s on 16 vCPUs (Intel Xeon).", "r²SCAN with spin–orbit coupling Fermi sheets at 295 K, for the sum over their triangles, in our DFT code (14 atoms): 953 s on 16 vCPUs (AMD EPYC)."]}